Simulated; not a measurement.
{"formula": "Cs2Ce(PO4)2", "space_group": "P-3m1", "property": "band gap", "method": {"name": "HSE06, without phonons or spin–orbit coupling, but for the values that name the coupling", "program": "dft", "known_error": "In our three tests on gaps that end in an empty f level, HSE06 without spin–orbit coupling lay 0 to 1.1 eV above the measured optical gap."}, "values": {"band_gap_eV": 3.2, "gap_type": "direct", "valence_top_at": "A", "conduction_bottom_at": "A", "least_direct_gap_eV": 3.2, "band_gap_with_spin_orbit_eV": 3.11}, "structure": {"cell": {"a": 5.683, "c": 9.469}, "sites": [["Cs", "2d", "1/3", "2/3", 0.3341], ["Ce", "1a", 0, 0, 0], ["P", "2d", "1/3", "2/3", 0.8058], ["O", "2d", "1/3", "2/3", 0.6464], ["O", "6i", 0.1857, 0.8143, 0.8631]], "relaxed_in": "r²SCAN", "starting_structure": "a guess, made by putting other elements into another crystal's structure, and relaxing or resizing it with learned potentials"}, "ground_state": {"method": "r²SCAN", "program": "dft", "energy_above_hull_meV_per_atom": 0, "band_gap_eV": 1.74, "magnetic_order": "none"}, "notes_on_the_results": {"notes": ["The gap with spin–orbit coupling is HSE06's, less the 0.09 eV that the coupling takes from the gap in r²SCAN on this structure."]}, "run_times": {"this_property": ["HSE06 single point with band energies (13 atoms, 48 k-points, bands at 5 k-points): 65 s on 16 vCPUs (AMD EPYC).", "r²SCAN+SOC single point with band energies (13 atoms, 48 k-points, with a search for the band edges over many further k-points): 6 s on 16 vCPUs (AMD EPYC).", "Together these used 19 vCPU-minutes.", "Of these, the runs added for a study of the band edges with spin–orbit coupling (methods run: r²SCAN+SOC) used 96 vCPU-seconds.", "A calculation may also rest on runs that weren't added for it."]}}